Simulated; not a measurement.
{"formula": "Sr3(PO4)2", "space_group": "R-3m", "property": "a first look at the mean thermal expansion and, from orthorhombic up, each axis's", "method": {"name": "quasi-harmonic phonons in a learned potential, starting from the crystal as relaxed in r²SCAN", "program": "the learned potential PET-MAD", "settings": {"potential": "PET-MAD"}, "run_in": "PET-MAD", "by_quantity": ["bulk modulus: PET-MAD, Reuss's bound at 300 K, on a structure that the potential relaxed and DFT didn't", "Grüneisen parameter: PET-MAD, quasi-harmonic to first order, on a structure that the potential relaxed and DFT didn't, at 300 K", "heat capacity: PET-MAD, quasi-harmonic to first order, at constant pressure, on a structure that the potential relaxed and DFT didn't, at 300 K", "linear thermal expansion: PET-MAD, quasi-harmonic to first order, on a structure that the potential relaxed and DFT didn't, at 300 K; a mean over directions", "mean linear thermal expansion: PET-MAD, quasi-harmonic to first order, on a structure that the potential relaxed and DFT didn't; a mean over directions"], "in_general": "The potential, not DFT, relaxes the crystal, whose phonons are calculated with it pulled and pushed. Grüneisen's relation gives the expansion, at the volume of 0 K. A potential's phonons can change erratically with strain. Which axis expands most is often wrong. The potential gives the forces and stresses. Our own scripts relax the crystal and take its compliance and force constants by finite differences, phonopy interpolates those, and the scripts sum over the modes.", "caveats": ["This first-order formula was chosen here over the full quasi-harmonic one because it matched measured expansions better, and this crystal may have been among those compared."]}, "caution": "Some of these results are doubtful; see the notes after them.", "values": {"mean_linear_thermal_expansion_at_300_K_by_a_learned_potential_in_10⁻⁶/K": 14.6, "mean_linear_thermal_expansion_from_300_to_1000_K_by_a_learned_potential_in_10⁻⁶/K": 15.9, "mean_Grüneisen_parameter_at_300_K_by_a_learned_potential": 1.77, "thermal_pressure_coefficient_at_300_K_by_a_learned_potential_in_MPa/K": 4.07, "Reuss_bulk_modulus_at_300_K_by_a_learned_potential_in_GPa": "88.7 (and 97.3 at 0 K without vibrations)", "heat_capacity_at_constant_pressure_at_300_K_by_a_learned_potential_in_J/(K·mol_of_atoms)": 18.3, "thermal_expansion_along_a_at_300_K_by_a_learned_potential_in_10⁻⁶/K": 15.1, "thermal_expansion_along_b_at_300_K_by_a_learned_potential_in_10⁻⁶/K": 15.1, "thermal_expansion_along_c_at_300_K_by_a_learned_potential_in_10⁻⁶/K": 13.6}, "structure": {"cell": {"a": 5.391, "c": 19.821}, "sites": [["Sr", "3a", 0, 0, 0], ["Sr", "6c", 0, 0, 0.2066], ["P", "6c", 0, 0, 0.4067], ["O", "6c", 0, 0, 0.3294], ["O", "18h", 0.156, 0.844, 0.5668]], "relaxed_in": "r²SCAN", "starting_structure": "a measured one from the Crystallography Open Database"}, "notes_on_the_results": {"notes": ["Thermal expansion, quasi-harmonic to first order, in the learned potential PET-MAD, which learned r²SCAN. The potential itself relaxed the crystal, to 12.77 Å³ per atom, and every value here is for that structure, which DFT didn't relax. The phonons are on a dense mesh, with the crystal pulled and pushed a little. The axes are those of its cell in R-3m, with a = 5.39 and c = 19.79 Å. The values along them are very unsure: the length of our pulls alone can part two equivalent directions by 10 × 10⁻⁶/K, as it did when hcp Zr was treated as orthorhombic. It leaves out electrons, spins, defects, melting and other changes of phase, and any anharmonicity beyond the modes' shift with strain.", "At 300 K the mean linear coefficient is 14.6 × 10⁻⁶/K: 15.1 across c and 13.6 along c. The mean coefficient is 9.9 at 100 K, 13.3 at 200 K, 15.3 at 400 K, 15.7 at 500 K, 16.1 at 700 K and 16.4 at 1000 K, and averages 15.9 from 300 to 1000 K. The modes and the stiffness are kept as at 0 K, so a real crystal's coefficient usually rises further when hot.", "At 300 K the coefficient is the mean Grüneisen parameter, 1.77, times the heat capacity, 2.31 J/(K cm³), over three times the bulk modulus, 93.2 GPa by Reuss's bound, all at the volume that zero-point motion gives at 0 K. The first two multiply to the thermal pressure coefficient, by which the pressure rises at fixed volume: 4.07 MPa/K.", "The lowest third of the modes, at 121 cm⁻¹ on average and with 59% of their kinetic energy on Sr, have a Grüneisen parameter of 2.60, and add 9.7 × 10⁻⁶/K to the mean coefficient. For the middle third (302 cm⁻¹, 80% on O) those are 1.35 and 4.3, and for the highest (815 cm⁻¹, 71% on O) 0.43 and 0.6.", "If the cell were held, the thermal pressure would grow by 4.02 across c and 4.21 along c, in MPa/K. The compliances that turn that into strain, at the volume of 0 K, are S₁₁ + S₁₂ = 5.30, S₁₃ = −1.48 and S₃₃ = 6.04 per TPa.", "Zero-point motion changes the static crystal's volume by +0.84%, and warming to 300 K by a further +0.93%. That takes the bulk modulus from the static crystal's 97.3 GPa to 88.7. The heat capacity at 300 K is 17.9 J/(K·mol of atoms) at constant volume, and 18.3 at constant pressure."], "on_the_method": {"caveats": ["The phonons are on a dense mesh, with the crystal pulled and pushed a little. The axes are those of its cell in R-3m, with a = 5.39 and c = 19.79 Å. The values along them are very unsure: the length of our pulls alone can part two equivalent directions by 10 × 10⁻⁶/K, as it did when hcp Zr was treated as orthorhombic. It leaves out electrons, spins, defects, melting and other changes of phase, and any anharmonicity beyond the modes' shift with strain."]}}, "run_times": {"this_calculation": ["The learned potential PET-MAD, relaxation (13 atoms): 19 s on 4 vCPUs (AMD EPYC).", "The learned potential PET-MAD, relaxation, and quasi-harmonic phonons in supercells (13-atom unit cell): 3.3 min on 4 vCPUs (AMD EPYC).", "Together these used 14 vCPU-minutes."]}}